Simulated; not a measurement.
{"formula": "HfSe2", "space_group": "P-3m1", "property": "core-level binding energy in X-ray photoemission", "of": {"line": "Hf 4f7/2"}, "method": {"name": "HSE06 without the valence electrons' spin–orbit coupling, with a core electron taken out of one atom in a supercell of 36 atoms, and the valence electrons relaxed (ΔSCF)", "program": "dft", "known_error": "In our tests without moments, this calculation in HSE06 put 15 measured lines of elements past Ti too low by 0.4 to 2.8 eV, so only differences between one element's crystals should be set against measurements."}, "notes": ["The hole leaves the supercell charged. The DFT code adds 0.24 eV for its periodic images, with the electrons' permittivity of 5.9 to 11.3 that it gives in r²SCAN.", "Counted from the valence band's top, an energy tells as much of that top as of the atom's charge, and a spectrum that is counted from the Fermi level would lie higher.", "The energies are the calculation's own, with no measured line to set their scale. In the supercell, the DFT code's search for a lower state of the electrons was off. Satellites, vibrations and surfaces are left out.", "The remaining notes are on the crystal's structure and ground state.", "With spin–orbit coupling a gap in r²SCAN+rVV10 is usually too narrow, so it needn't be nearer the real one than the gap without."], "caution": "The crystal's structure or ground state is in some doubt; see the notes after the results.", "structure": {"cell": {"a": 3.752, "c": 6.207}, "sites": [["Hf", "1a", 0, 0, 0], ["Se", "2d", "1/3", "2/3", 0.2511]], "relaxed_in": "r²SCAN+rVV10", "starting_structure": "a calculated one from the Materials Project"}, "values": {"binding_energy_from_the_valence_band_top_eV": 15.57, "counted_from": "the valence band's top"}, "ground_state": {"method": "r²SCAN+rVV10", "program": "dft", "energy_above_hull_meV_per_atom": 0, "magnetic_order": "none"}, "notes_on_the_results": {"notes": ["The same calculation in plain r²SCAN gives 16.29 eV. Part of that difference is the core's own, and alike in all of the element's crystals.", "The remaining notes are on the crystal's structure and ground state.", "At its size, the gap in r²SCAN+rVV10 is typically 20 to 40% too narrow, by our tests, and can be under half the real one."]}, "run_times": {"this_property": ["HSE06 single point (3 atoms, 144 k-points): 8 s on 16 vCPUs (AMD EPYC).", "r²SCAN DFPT permittivity and Born charges with their ground state (3 atoms, 450 k-points, 1,944-point k-mesh for the density and further k-points of its own for the field's response): 70 s on 4 vCPUs (AMD EPYC).", "pydefect, image-charge correction: 2 s on 4 vCPUs (Intel Xeon).", "HSE06 ΔSCF core-level binding energy from a ground state and a spin-polarised core-hole run (36 atoms, 12 k-points): 35 min on 32 vCPUs (AMD EPYC).", "r²SCAN+rVV10 single point (3 atoms, 144 k-points): 8 s on 4 vCPUs (AMD EPYC).", "r²SCAN single point (3 atoms, 144 k-points): 9 s on 4 vCPUs (AMD EPYC).", "r²SCAN ΔSCF core-level binding energy from a ground state and a spin-polarised core-hole run (36 atoms, 12 k-points): 94 s on 16 vCPUs (AMD EPYC).", "Together these used 19 vCPU-hours."]}}